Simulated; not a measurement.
{"formula": "SrCa5Au6", "space_group": "Cmmm", "property": "relaxed structure and formation energy", "method": {"name": "r²SCAN", "program": "dft", "known_error": "On alloys and other crystals with few anions or none in our tests, it missed measured formation enthalpies by 0.05 eV per atom and volumes by 1.5% on average. Its competing phases and elements may have used any of our builds. Put on one zero, their energies agreed within 0.13 meV per atom in nine of ten, but about one magnetic run in fifty ended in another state."}, "notes": ["A learned potential took the relaxation's first steps, and DFT finished it. No distortion of lower symmetry was looked for, except any that an order of spins or orbitals brings, so the crystal may be unstable against one.", "The values with spin–orbit coupling rest on a further run, with no atom moved. All the others leave it out.", "The hull is built from a list of measured and predicted phases of these elements, in the same method. Most of those were relaxed by a learned potential and then loosely by DFT, which in a few left the potential's cell as it was.", "In our tests the cohesive energies of 22 transition metals missed by 0.4 eV per atom on average, and a compound carries its elements' errors in proportion.", "The states at the Fermi level are averaged over about 0.1 eV.", "A label such as Ca1 counts that element's sites, in the structure's order.", "The formation energy is relative to fcc Sr (ferromagnetic in r²SCAN, unlike the real metal; the moments lower that metal by about 8 meV per Sr atom), fcc Ca and fcc Au.", "Our list of phases has no other structure of this formula, so none was compared."], "values": {"formation_energy_eV_per_atom": -0.799, "energy_above_hull_meV_per_atom": 49, "cohesive_energy_eV_per_atom": 3.53, "band_gap_eV": 0.0, "states_at_fermi_level_per_eV_per_atom": 0.68, "unenhanced_sommerfeld_coefficient_mJ_per_K2_per_mol_of_atoms": 1.6, "density_g_per_cm3": 8.43, "volume_Å3_per_atom": 24.13, "magnetic_order": "none", "formation_energy_with_spin_orbit_eV_per_atom": -0.801, "band_gap_with_spin_orbit_eV": 0.0, "states_at_fermi_level_with_spin_orbit_per_eV_per_atom": 0.65, "dimensions_of_bonding": 3, "is_polar": false, "nearest_neighbours_Å": {"Ca–Au": 3.07, "Sr–Au": 3.22}, "neighbours": {"Sr": "8 Au (4 at 3.22 and 4 at 3.23 Å) and 6 Ca (2 at 3.63 and 4 at 3.66 Å)", "Ca1": "8 Au (4 at 3.09 and 4 at 3.18 Å), 2 Sr at 3.63 Å and 4 Ca at 3.64 Å", "Ca2": "8 Au (2 at 3.11, 4 at 3.18 and 2 at 3.23 Å), 4 Ca (2 at 3.62 and 2 at 3.63 Å) and 2 Sr at 3.66 Å", "Ca3": "8 Au (2 at 3.07, 2 at 3.09 and 4 at 3.13 Å) and 6 Ca (2 at 3.63, 2 at 3.64 and 2 at 3.65 Å)", "Au1": "6 Ca (4 at 3.09 and 2 at 3.23 Å), 2 Sr at 3.22 Å and 1 Au at 3.42 Å", "Au2": "7 Ca at 3.07 to 3.18 Å, 1 Sr at 3.23 Å and 3 Au at 3.55 Å"}, "lowest_mixture_of_other_formulas": [{"formula": "CaAu", "space_group": "P2_1/m", "share_of_atoms": 0.833, "formation_energy_eV_per_atom": -0.853, "structure_is_by_analogy": true}, {"formula": "SrAu", "space_group": "P2_1/m", "share_of_atoms": 0.167, "formation_energy_eV_per_atom": -0.822, "structure_is_from": "the Materials Project"}], "energy_above_that_mixture_meV_per_atom": 49}, "structure": {"cell": {"a": 5.155, "b": 15.463, "c": 7.265}, "sites": [["Sr", "2a", 0, 0, 0], ["Ca", "2d", 0, 0, 0.5], ["Ca", "4i", 0, 0.3322, 0], ["Ca", "4j", 0, 0.3334, 0.5], ["Au", "4l", 0, 0.5, 0.2648], ["Au", "8n", 0, 0.1711, 0.2559]], "relaxed_in": "r²SCAN", "before_relaxation": {"source": "a calculated one from the Alexandria database", "space_group": "Cmmm", "cell": {"a": 5.187, "b": 15.522, "c": 7.393}, "sites": [["Sr", "2a", 0, 0, 0], ["Ca", "2d", 0, 0, 0.5], ["Ca", "4i", 0, 0.332, 0], ["Ca", "4j", 0, 0.3336, 0.5], ["Au", "4l", 0, 0.5, 0.262], ["Au", "8n", 0, 0.1707, 0.256]]}}, "notes_on_the_results": {"notes": ["No lower state came from starting with parallel or opposed spins."]}, "run_times": {"relaxation_and_ground_state": ["The learned potential PET-MAD, first guess at the structure, which DFT may not use (12 atoms): 20 s on 4 vCPUs (Intel Xeon).", "r²SCAN single point, 2 runs (12 atoms): 15 s (144 k-points, light settings) and 23 s (48 k-points, spin-polarised) on 4 vCPUs (Intel Xeon).", "r²SCAN single point, 9 runs (12 atoms): from 7 s to 18 s (both of those: 144 k-points, spin-polarised, light settings) on 16 vCPUs, summing to 99 s.", "r²SCAN relaxation, 2 runs (12 atoms, 4 steps): 10 s (144 k-points) and 16 s (320 k-points) on 16 vCPUs (AMD EPYC).", "r²SCAN single point with band energies (12 atoms, 160 k-points, bands at 152 k-points): 24 s on 16 vCPUs (AMD EPYC).", "r²SCAN single point with density of states (12 atoms, 72 k-points, 576-point k-mesh for the density of states): 19 s on 16 vCPUs (AMD EPYC).", "r²SCAN+SOC single point with density of states (12 atoms, 72 k-points, 576-point k-mesh for the density of states): 51 s on 16 vCPUs (Intel Xeon).", "Together these used 62 vCPU-minutes."]}}